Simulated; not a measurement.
{"formula": "Si2Se", "space_group": "Cmcm", "property": "point defect", "of": {"defect": "Sb on Se's site"}, "method": {"name": "r²SCAN+rVV10 supercell at one k-point, searched from several starting structures in PBEsol, corrected for its size, and set against HSE06's band edges", "program": "VASP 6.6.1, with our DFT code for the band edges and the permittivity, and pydefect 0.10.1 for the correction", "known_error": "Twenty-four acceptors' levels were 0.26 eV from measured ones on average, and mostly too deep; formation energies were 0.5 eV off for Schottky and Frenkel pairs, nearly all in halides, and a like calculation of neutral oxygen vacancies was 0.8 eV off; those tests had no host whose gap r²SCAN closes."}, "notes": ["Charges from +1 to −1 were calculated, in a supercell of 54 atoms whose images lie 10.8 Å apart. There, at one mean-value k-point, away from Γ, VASP relaxed nine defect structures with PBEsol, and then, with r²SCAN+rVV10, the best at each charge that the defect held. A relaxation stops, often at its first step in the second functional, once it is predicted to gain under 4 meV more in the first or 8 meV in the second, and that gain is counted. One that runs out of steps may have up to 50 meV left. The size correction (after Kumagai and Oba) uses a static permittivity of 7.0 to 10.6 by axis, from our DFT code's perturbation theory with r²SCAN. That functional gives this crystal a direct gap of only 0.07 eV, so the permittivity is a rough one, from a coarse k-mesh that avoids the points of high symmetry."], "caution": "Some of these results are doubtful; see the notes after them.", "values": {"host_band_gap_eV": 0.5, "stable_charges": [0], "further_charges_may_be_stable": true, "transition_levels": [], "formation_energy_with_fermi_level_at_valence_band_top_eV": {"+1": 1.05, "0": 0.8}, "formation_energy_with_fermi_level_in_mid_gap_eV": 0.8, "growth_for_these_energies": {"favours_the_defect": "most", "chemical_potentials_from_elements_at_0_K_eV": {"Sb": 0.0, "Se": -0.76}, "in_equilibrium_with": ["the phases into which the crystal would decompose, in its place", "elemental Sb", "elemental Si", "solid SiSe₂ (structure by analogy)"]}, "unpaired_electrons": {"0": 1}}, "structure": {"cell": {"a": 3.909, "b": 19.45, "c": 3.606}, "sites": [["Si", "4c", 0, 0.0371, 0.25], ["Si", "4c", 0, 0.6048, 0.25], ["Se", "4c", 0, 0.3201, 0.25]], "relaxed_in": "r²SCAN+rVV10", "starting_structure": "a calculated one from the Alexandria database"}, "ground_state": {"method": "r²SCAN+rVV10", "program": "our DFT code", "energy_above_hull_meV_per_atom": 53, "magnetic_order": "none"}, "notes_on_the_results": {"notes": ["Aligned by the mean electrostatic potential, HSE06's valence-band top lies 0.28 eV below r²SCAN+rVV10's, and its conduction-band bottom 0.18 eV above r²SCAN+rVV10's, whose gap is 0.04 eV with the supercell's settings. Since its bands meet or nearly do, r²SCAN+rVV10's edges needn't be the same states as HSE06's, so whatever rests on them is rough. Unless it is said below, a deep level stays put while those edges move, so its depth changes by that edge's shift.", "The defect is neutral at every Fermi level, with no level in the gap. No positive state was found to be stable in the gap (though the crossing (+1/0) lies only 0.25 eV inside the valence band). No negative state was found to be stable in the gap (though the crossing (0/−1) lies only 0.12 eV inside the conduction band).", "At a charge of 0, with one unpaired electron and 62% of the atoms' spin on one Sb, it has 2 Si at 2.57 Å, where Se had 2 Si at 2.32 Å, and lies 0.3 Å off the site.", "At a charge of +1 it or the atoms near it can rearrange, but the best such structure that was found misses being stable by 0.25 eV where it comes nearest: it has 2 Si at 2.61 Å and 1 Se at 2.83 Å, where Se had 2 Si at 2.32 Å, and lies 0.6 Å off the site.", "These energies put the crystal 53 meV per atom above its competing phases of other formulas, so it is taken as level with them, which narrows the chemical potentials' range or fixes them.", "These numbers aren't settled, and are only for information. With the Fermi level at the valence-band top, the formation energy came out at 1.43 eV at a charge of −1.", "No growth is in equilibrium with so unstable a crystal. Its own atoms' chemical potentials are on average 0.05 eV higher than those that are used, and one element's may be many times that, which would shift the formation energies, but not the levels.", "In our runs such a defect very seldom keeps an odd electron at every Fermi level, so another stable charge and its level may well have been missed. Only the nearest neighbours are listed, so longer bonds may be left out.", "The remaining notes are on the crystal's structure and ground state.", "The ground state's bands, in r²SCAN+rVV10, touch or overlap only slightly, and that functional can close a real gap."]}, "run_times": {"this_property": ["Our DFT code, r²SCAN single point, 2 runs (6 atoms): 5 s (80 k-points) and 9 s (640 k-points) on 4 vCPUs (AMD EPYC).", "Our DFT code, r²SCAN single point with band energies (6 atoms, 320 k-points, bands at 288 k-points): 5 s on 16 vCPUs (AMD EPYC).", "Our DFT code, r²SCAN single point with band energies (6 atoms, 320 k-points, bands at 4 k-points): 6 s on 4 vCPUs (AMD EPYC).", "Our DFT code, HSE06 single point with band energies, 2 runs (6 atoms, 100 k-points): 16 s (bands at 1 k-point) and 37 s (bands at 4 k-points) on 16 vCPUs (AMD EPYC).", "Our DFT code, r²SCAN single point with band energies (6 atoms, 160 k-points, bands at 4 k-points): 11 s on 4 vCPUs (Intel Xeon Platinum 8124M).", "Our DFT code, r²SCAN DFPT permittivity and Born charges with their ground state (6 atoms, 60 k-points): 2.5 min on 4 vCPUs (Intel Xeon 6975P-C).", "Our DFT code, r²SCAN DFPT Γ-point phonons with their ground state (6 atoms, 60 k-points): 5.3 min on 4 vCPUs (Intel Xeon Platinum 8488C).", "pydefect, finite-size charge corrections, 8 runs: 2 to 4 s each on 4 vCPUs (Intel Xeon), summing to 25 s.", "Its runs, timed or not, include those on the perfect crystal, and any on an element, but not those behind its hull of competing phases."]}}